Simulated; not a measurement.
{"formula": "BeCdGe2As4", "space_group": "I-4", "property": "electronic permittivity and Born charges", "method": {"name": "HSE06 perturbation theory, with the ions held, on the structure from r²SCAN", "program": "dft", "known_error": "In our tests of HSE06 on 19 crystals without moments, the electronic permittivity was typically 2% from the measured one, and at worst 35% too low."}, "notes": ["The indices and the reflectance, at normal incidence, hold well below the gap and above the vibrations, and the polarisability is by Clausius and Mossotti's relation. A single permittivity is a mean over directions, and the single index and the reflectance follow from the mean electronic permittivity. The principal indices are listed lowest first, and the birefringence is their spread.", "Tensors have x along a and y in the plane of a and b, and a Born tensor is that of the atom at its site's listed position, with a row for each direction of the field. An element's sites are numbered in the structure's order.", "The structure's stability wasn't tested in HSE06."], "caution": "Some of these results are doubtful; see the notes after them.", "values": {"electronic_permittivity": 11.8, "refractive_index": 3.43, "principal_refractive_indices": [3.408, 3.408, 3.475], "birefringence": 0.067, "reflectance_below_the_gap": 0.301, "electronic_polarisability_Å3_per_formula_unit": 33.5, "electronic_permittivity_tensor": [[11.6, 0, 0], [0, 11.6, 0], [0, 0, 12.1]], "born_charges_e": [{"site": "Be", "mean": 1.31, "tensor": [[1.5, -0.21, 0], [0.21, 1.5, 0], [0, 0, 0.92]]}, {"site": "Cd", "mean": 1.8, "tensor": [[1.81, 0.19, 0], [-0.19, 1.81, 0], [0, 0, 1.79]]}, {"site": "Ge1", "mean": 2.03, "tensor": [[2.09, 0.18, 0], [-0.18, 2.09, 0], [0, 0, 1.91]]}, {"site": "Ge2", "mean": 1.79, "tensor": [[1.64, -0.55, 0], [0.55, 1.64, 0], [0, 0, 2.08]]}, {"site": "As", "mean": -1.73, "tensor": [[-1.87, -0.1, 0.28], [-0.3, -1.66, 0.09], [0.35, -0.05, -1.68]]}]}, "structure": {"cell": {"a": 5.66, "c": 11.203}, "sites": [["Be", "2a", 0, 0, 0], ["Cd", "2c", 0, 0.5, 0.25], ["Ge", "2b", 0, 0, 0.5], ["Ge", "2d", 0, 0.5, 0.75], ["As", "8g", 0.2254, 0.2497, 0.8849]], "relaxed_in": "r²SCAN", "starting_structure": "a calculated one from the Open Quantum Materials Database"}, "ground_state": {"method": "r²SCAN", "program": "dft", "energy_above_hull_meV_per_atom": 39, "magnetic_order": "none"}, "notes_on_the_results": {"notes": ["Where the gap without exact exchange is narrow or closed, as it is here, HSE06's electronic permittivity can be far off.", "The remaining notes are on the crystal's structure and ground state.", "At its size, the gap in r²SCAN is typically 20 to 40% too narrow, by our tests, and can be under half the real one."]}, "run_times": {"this_property": ["HSE06 single point (8 atoms, 4×4×4 k-mesh): 32 s on 16 vCPUs (AMD EPYC).", "HSE06 DFPT permittivity and Born charges with their ground state (8 atoms, 4×4×4 k-mesh, 6×6×6 k-mesh for the field's response in a reduced basis, 10×10×10 k-mesh for the sum of the electric susceptibility, 3×3×3 k-mesh for the exact exchange in that response): 15 min on 32 vCPUs (AMD EPYC).", "Together these used 7.9 vCPU-hours."]}}